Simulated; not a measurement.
{"formula": "FePO4", "space_group": "Pnma", "property": "surface energy and band edges", "of": {"face": "(1 1 0)", "termination": "half a plane of O, with Fe at 0.50 Å, half a plane of O at 1.28 Å and P at 1.40 Å beneath it as cut"}, "method": {"name": "r²SCAN+U (U = 2.5 eV on Fe) on a slab, with HSE06 for the band edges that are marked so", "program": "dft", "known_error": "Magnets with a gap are untested, and on ten faces of other crystals ionisation energies were on average 0.8 eV too low in r²SCAN and 0.4 eV off in HSE06, and up to 1.7 and 1.1 too low. No slab in those tests had a U."}, "notes": ["The slab was started in the crystal's magnetic order, and no other was tried at the face.", "The band edges are the crystal's own, and leave out the face's states in the gap.", "The moments are sizes, for each element's outermost atoms, however deep those lie. Each is within a sphere whose radius is about 0.4 of its atom's shortest bond, so a change in that bond at the face changes the value by that alone.", "The cut isn't flat, but goes round some atoms.", "The cut breaks 10.9 Fe–O (1.94 to 2.04 Å) bonds per nm², for the two new faces together.", "With a U, the d or f electrons at a face may have several states, and no other was sought.", "The slab is bare and stoichiometric. A learned potential (PET-OMat) chose its cut and starting positions, from which r²SCAN+U relaxed it, with its middle held. A reconstruction may have been missed.", "The remaining notes are on the crystal's structure and ground state.", "In our tests on oxides, the gap in r²SCAN with a U missed measured ones by 0.5 eV on average, and was about as often too wide as too narrow.", "r²SCAN+U can choose the wrong magnetic order, or give one to a crystal that really has none."], "structure": {"cell": {"a": 9.852, "b": 5.815, "c": 4.807}, "sites": [["Fe", "4c", 0.2258, 0.25, 0.0437], ["P", "4c", 0.4055, 0.25, 0.5964], ["O", "4c", 0.0561, 0.25, 0.8407], ["O", "4c", 0.3811, 0.25, 0.2858], ["O", "8d", 0.1692, 0.5452, 0.2435]], "relaxed_in": "r²SCAN+U (U = 2.5 eV on Fe)", "starting_structure": "a measured one from the Crystallography Open Database", "slab": {"atoms": 96, "thickness_A": 20.0, "surface_cell": {"a": 4.81, "b": 11.44, "gamma": 90.0}}}, "values": {"surface_energy_J_per_m2": 0.96, "ionisation_energy_eV": 8.52, "electron_affinity_eV": 5.78, "ionisation_energy_hse06_eV": 9.36, "electron_affinity_hse06_eV": 5.51, "gap_at_face_eV": 2.06, "filled_surface_states_above_valence_top_eV": 0.5, "empty_surface_states_below_conduction_bottom_eV": 0.19, "tensile_surface_stress_averaged_over_directions_N_per_m": -0.8, "outer_atoms_move_out_from_slab_middle_A": {"O": -0.16}, "moment_within_spheres_of_topmost_atoms_μB": {"Fe": 3.82}, "their_moment_within_spheres_in_the_crystal_μB": {"Fe": 3.97}}, "ground_state": {"method": "r²SCAN+U", "program": "dft", "energy_above_hull_meV_per_atom": 0, "magnetic_order": "antiferromagnetic"}, "notes_on_the_results": {"notes": ["Another cut of this face gives 1.01 J/m²."]}, "run_times": {"this_property": ["The learned potential PET-OMat, first guess at the structure, which DFT may not use (24 atoms): 14 s on 4 vCPUs (AMD EPYC).", "The learned potential PET-OMat, screening and relaxations of candidate slabs, 4 runs: from 3.0 min (at most 96 atoms, 1 face) to 17 min (at most 96 atoms, 12 faces) on 16 vCPUs (AMD EPYC), summing to 30 min.", "r²SCAN+U relaxation in a fixed cell, 8 runs (spin-polarised, cell with vacuum): from 49 s (48 atoms, 8 k-points, 5 steps) to 6.5 min (96 atoms, 10 k-points, 9 steps) on 16 vCPUs (Intel Xeon), summing to 23 min.", "r²SCAN+U single point, 14 runs (spin-polarised): from 16 s (24 atoms, 75 k-points) to 4.1 min (120 atoms, 8 k-points, cell with vacuum) on 16 vCPUs (Intel Xeon), summing to 25 min.", "r²SCAN+U single point, 2 runs (24 atoms, spin-polarised): 57 s (50 k-points) and 65 s (48 k-points) on 4 vCPUs (Intel Xeon).", "r²SCAN+U single point with band energies, 4 runs (spin-polarised, cell with vacuum): from 3.1 min (72 atoms, 15 k-points, bands at 18 k-points) to 5.9 min (96 atoms, 18 k-points, bands at 22 k-points) on 16 vCPUs (Intel Xeon), summing to 20 min.", "r²SCAN+U single point with band energies (24 atoms, 32 k-points, bands at 1 k-point, spin-polarised): 29 s on 4 vCPUs (Intel Xeon).", "HSE06 single point (24 atoms, 32 k-points, spin-polarised): 50 s on 16 vCPUs (AMD EPYC).", "HSE06 single point, 4 runs (spin-polarised, cell with vacuum): from 3.6 min (48 atoms, 6 k-points) to 16 min (72 atoms, 8 k-points) on 16 vCPUs (Intel Xeon), summing to 35 min.", "Together these used 36 vCPU-hours.", "These runs were for 4 cuts of its faces together."]}}